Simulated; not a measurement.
{"formula": "Nd3CuGeS7", "space_group": "P6_3", "property": "band gap under pressure", "method": {"name": "r²SCAN, from cells of slightly less and more volume with the shape and atoms relaxed, at 0 K", "program": "our DFT code", "known_error": "In our tests of r²SCAN on nine mostly stiff crystals without moments, the gap's dE/d ln V was on average 1.0 eV from the measured one and its dE/dP 7 meV per GPa, though a soft crystal's error per GPa can be many times that; none of those tests used our PAW files with 4f in the core."}, "notes": ["With 4f held in the core, the band edges are those of the other electrons, and the real crystal may have a 4f level between them.", "The remaining notes are on the crystal's structure and ground state.", "Nd is calculated as trivalent, with its 4f electrons held in the core, so their moment and levels are left out. Its PAW file is pslibrary's, regenerated with an added f projector that was set by agreement with VASP.", "r²SCAN puts Cu's and Ag's filled d levels too high, so such a compound's gap is typically 0.6 to 1.1 eV too narrow, and can close."], "caution": "Some of these results are doubtful; see the notes after them.", "structure": {"cell": {"a": 10.191, "c": 5.857}, "sites": [["Nd", "6c", 0.1276, 0.3567, 0], ["Cu", "2a", 0, 0, 0.4686], ["Ge", "2b", "1/3", "2/3", 0.5832], ["S", "2b", "1/3", "2/3", 0.2106], ["S", "6c", 0.0905, 0.2514, 0.4795], ["S", "6c", 0.1051, 0.5838, 0.7354]], "relaxed_in": "r²SCAN", "starting_structure": "a calculated one from the Materials Project"}, "values": {"gap_slope_with_pressure_meV_per_GPa": -13.8, "gap_slope_with_log_volume_eV": 0.95, "least_direct_gap_slope_with_log_volume_eV": 0.43, "hydrostatic_bulk_modulus_GPa": 69.2}, "ground_state": {"method": "r²SCAN", "program": "our DFT code", "energy_above_hull_meV_per_atom": 0, "band_gap_eV": 1.93, "magnetic_order_without_4f_moments": "none"}, "notes_on_the_results": {"notes": ["With 2% less and more volume (steps of 0.02 in ln V), and the shape and atoms relaxed, the pressure changes by +1.45 and −1.31 GPa, which is a bulk modulus of 69.2 GPa. Each 1% of volume changes a by 0.29% and c by 0.41%.", "The r²SCAN gap changes by −18 meV when squeezed and by +20 meV when stretched, so dE/d ln V is 0.95 eV and dE/dP is −13.8 meV per GPa.", "The least direct gap changes by −7 meV when squeezed and by +10 meV when stretched, so its dE/d ln V is 0.43 eV and its dE/dP is −6.2 meV per GPa.", "A slope of under 1 eV in the volume is within the method's error, so even its sign is unsure."]}, "run_times": {"this_property": ["Our DFT code, r²SCAN relaxation in a fixed cell, 7 runs (24 atoms, 112 k-points): from 21 s (1 step) to 46 s (5 steps) on 16 vCPUs (AMD EPYC), summing to 4.0 min.", "Our DFT code, r²SCAN single point with band energies, 3 runs (24 atoms, 36 k-points, bands at 35 k-points): 21 to 26 s each on 16 vCPUs (AMD EPYC), summing to 70 s.", "Together these used 82 vCPU-minutes."]}}